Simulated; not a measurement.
{"formula": "Zn2InGaO5", "space_group": "P6_3/mmc", "property": "electric field gradients and quadrupole couplings", "method": {"name": "r²SCAN", "program": "dft", "known_error": "In our tests on 74 crystals, 83 quadrupole couplings of various elements lay typically 10% from the measured ones, and within 25% four times in five, though small ones can be far off."}, "notes": ["The gradients are for atoms at rest. Vzz is the tensor's principal value of largest size. A coupling is the size of eQVzz/h, for the isotope's tabulated quadrupole moment Q (Stone, IAEA, INDC(NDS)-0833, 2021). A site's number counts its element's sites in the structure's order.", "Spin–orbit coupling is left out, which can move the gradients at and beside In. In our tests it moved some heavy elements' by next to nothing, and Bi's in Bi₂Se₃ by over half.", "The remaining notes are on the crystal's structure and ground state.", "The gap of an oxide of Zn, Cd, In or tetravalent Sn in r²SCAN is often half the real one."], "structure": {"cell": {"a": 3.3, "c": 22.371}, "sites": [["Zn", "4f", "1/3", "2/3", 0.1357], ["In", "2a", 0, 0, 0], ["Ga", "2b", 0, 0, 0.25], ["O", "2c", "1/3", "2/3", 0.25], ["O", "4e", 0, 0, 0.1623], ["O", "4f", "1/3", "2/3", 0.0482]], "relaxed_in": "r²SCAN", "starting_structure": "a calculated one from the Materials Project"}, "values": {"sites": {"Zn": {"Vzz_1e21_V_per_m2": -0.68, "asymmetry": 0.0, "isotope": "67Zn", "quadrupole_coupling_size_MHz": 2.01, "highest_NQR_line_MHz": 0.602}, "In": {"Vzz_1e21_V_per_m2": 7.33, "asymmetry": 0.0, "isotope": "115In", "quadrupole_coupling_size_MHz": 137, "highest_NQR_line_MHz": 22.8}, "Ga": {"Vzz_1e21_V_per_m2": -5.29, "asymmetry": 0.0, "Vzz_axis": "along c (towards a neighbouring O)", "isotope": "69Ga", "quadrupole_coupling_size_MHz": 21.9, "highest_NQR_line_MHz": 10.9}, "O1": {"Vzz_1e21_V_per_m2": -10.3, "asymmetry": 0.0, "isotope": "17O", "quadrupole_coupling_size_MHz": 6.39, "highest_NQR_line_MHz": 1.92}, "O2": {"Vzz_1e21_V_per_m2": 1.21, "asymmetry": 0.0, "isotope": "17O", "quadrupole_coupling_size_MHz": 0.752, "highest_NQR_line_MHz": 0.225}, "O3": {"Vzz_1e21_V_per_m2": 0.82, "asymmetry": 0.0, "isotope": "17O", "quadrupole_coupling_size_MHz": 0.508, "highest_NQR_line_MHz": 0.152}}}, "ground_state": {"method": "r²SCAN", "program": "dft", "energy_above_hull_meV_per_atom": 16, "magnetic_order": "none"}, "notes_on_the_results": {"notes": ["By Löwdin's projections, Ga's p orbital along the axis of Vzz holds 0.47 electrons, and the two across it 0.42 each on average. These counts move charge from anions to cations, so they compare only between sites with like neighbours, and to about 0.03 electron. So small an imbalance says little about the gradient."]}, "run_times": {"this_property": ["r²SCAN single point with electric field gradients (18 atoms, 242 k-points): 21 s on 4 vCPUs (AMD EPYC).", "r²SCAN single point (18 atoms, 242 k-points): 31 s on 4 vCPUs (AMD EPYC).", "Together these used 3.5 vCPU-minutes."]}}